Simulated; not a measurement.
{"property": "binding of a point defect to a dislocation", "host": "Si", "host_structure": "diamond-cubic", "dislocation": "90° Shockley partial", "burgers_vector": "1/6⟨112⟩, 2.22 Å long", "line": "⟨110⟩", "glide_plane": "{111}", "form": "glide set, with the double-period reconstruction", "defect": "interstitial H", "series": ["Interstitials at the 90° Shockley partial (double period) in Si, by defect", "Interstitial H at the dislocations of Si, by dislocation", "Interstitial H at the 90° Shockley partial (double period) in diamond-cubic elements, by host"], "definition": "The defect's energy in the perfect crystal less that at its best place found at the core, each over the same cell without it, so that a positive value means attraction. The defect is defined by the atoms added and removed, and may take any shape. The main value has the Fermi level at the middle of each method's own gap, and on each side the charge that HSE06 makes stable there, among those found. The cores' own bands keep their filling.", "cell": "A periodic cell of 576 atoms, 15.4 Å long along the line, has two straight dislocations of opposite sign, joined by a ribbon of intrinsic stacking fault. Each lies 19 Å from the nearest other, and the cell was strained to cancel its mean stress, except along the line. One dislocation takes the defect.", "method": "Plane-wave PAW DFT in our DFT code, at 0 K, with no vibrations or spin–orbit coupling. Every run has a cutoff of 330 eV (the middle of its fade, and below the program's default for many elements) and Gaussian smearing of 0.01 eV. r²SCAN relaxed the structures, at its own lattice. The values in HSE06 and a dielectric-dependent r²SCAN hybrid (8.5% exact exchange, which is 1/ε∞ in r²SCAN) are single points on those. Each supercell's energy follows our DFT code's search for lower electronic states, magnetic ones included. The reference is a perfect supercell of 576 atoms with the same length along the line. Forces are under 0.02 eV/Å, at the k-point (¼, ¼, ¼). Charged cells have Kumagai and Oba's correction, with r²SCAN's static permittivity (a mean of 11.7), and the two cells are aligned by the potential at the atoms farthest from the cores. A charge counts only where our own test finds its carriers bound to the defect, and not spread through the cell or along a core. A carrier that only a hybrid's own relaxation would trap is missed.", "search": "At the core the learned potential PET-MAD made 96 relaxations, from unlike hollows and other places and from random leaps. At each charge of the main search another learned potential relaxed 76 starts. DFT relaxed 20 structures: the lowest of those, and at other charges its own lowest. The perfect crystal was searched likewise, with 10 in DFT.", "known_errors": "This kind of calculation missed its small check against measurements. In Si, r²SCAN binds neutral O 44% and neutral B 90% more strongly than measured, and neutral Au 53% more weakly, though measurements average over sites. A weaker check of sites, mostly against images of nitride alloys, passed with 9 of 10: in eight cases in GaN, AlN and diamond (four from one experiment) r²SCAN puts the solute on the observed side of the core, as its size alone would, and in GaN it picks the dislocation that gathers more Al, but not the one that gathers more Mg. Binding energies in other hosts, and the charge levels, are unchecked. In 15 repeats, a cell with 1.8 times the atoms changed r²SCAN's binding by 0.025 eV (3%) on average, and by up to 0.08 eV (20%) for a charged dopant in GaAs. In 5, a longer line changed it by 0.016 eV (1%) on average. In 29 random cases, two searches from different seeds, one twice as wide and neither with exchanges of atoms, gave main values within 0.05 eV in 25. For a vacancy and an interstitial in SiC they differed by 0.6 and 0.7 eV (19 and 66%). In 6 cases the energy at some charge differed by over 0.1 eV, so the other charges and the levels are less sure. On 67 bindings in 14 semiconductors, r²SCAN in VASP differed by 0.024 eV (2%) on average, and at most by 0.18 eV (43%), for Cu in InP. That leaves out five in which VASP ended in another spin state, and those in which it gave no value. In 58 tests of r²SCAN, PBEsol and RPBE on small cells, these settings gave forces within 0.5% of those at 600 eV with the default cores.", "charge": {"at_the_core": 1, "in_the_perfect_crystal": 1}, "binding_energy_eV": {"r²SCAN": 0.44, "HSE06": 0.4, "dielectric-dependent r²SCAN hybrid": 0.43}, "agreement": "All find attraction. They span 0.04 eV, or 9% of their mean size.", "by_charge": {"+3": {"r²SCAN at the core": "leaves holes in a band", "r²SCAN in the perfect crystal": "not calculated"}, "+1": {"r²SCAN at the core": "2 Si at 1.62–1.67 Å, 0.0 μB", "r²SCAN in the perfect crystal": "2 Si at 1.59 Å, 0.0 μB", "binding_eV": {"r²SCAN": 0.44, "HSE06": 0.4}}, "0": {"r²SCAN at the core": "1 Si at 1.49 Å, 1.0 μB", "r²SCAN in the perfect crystal": "2 Si at 1.62 Å, 1.0 μB", "binding_eV": {"r²SCAN": 0.66, "HSE06": 0.72}}, "−1": {"r²SCAN at the core": "1 Si at 1.59 Å, 0.0 μB", "r²SCAN in the perfect crystal": "1 Si at 1.70 Å, 0.0 μB", "binding_eV": {"r²SCAN": 0.61, "HSE06": 0.56}}, "−3": {"r²SCAN at the core": "leaves electrons in a band", "r²SCAN in the perfect crystal": "leaves electrons in a band"}}, "charge_levels": {"about": "Transitions between the charges that count, in eV above the perfect crystal's valence edge, so with no shallow, hydrogen-like ones. HSE06 has only the charges that r²SCAN makes stable, or nearly so, in or near its gap, at the core or in the crystal. The core's are given only within the window in which the clean core stays neutral, as judged by the clean array's bands and by opening a bond to trap two carriers.", "r²SCAN": {"crystal's_gap": 0.77, "in_the_perfect_crystal": {"+1/−1": 0.56}, "window": [0.07, 0.59], "at_the_core": {"+1/0": 0.39}, "binding_eV_with_the_Fermi_level_at_the_window's_ends": [0.44, 0.61]}, "HSE06": {"crystal's_gap": 1.15, "in_the_perfect_crystal": {"+1/−1": 0.81}, "window": [0.09, 0.97], "at_the_core": {"+1/0": 0.64, "0/−1": 0.83}, "binding_eV_with_the_Fermi_level_at_the_window's_ends": [0.4, 0.56]}}, "by_place": {"about": "r²SCAN's binding at each unlike place that it relaxed, with the charge +1 there and in the perfect crystal.", "columns": ["x from the core's middle (Å)", "y", "the clean site's volume (% over the crystal's)", "nearest atoms", "binding (eV)"], "rows": [[1.7, -0.3, -0.5, "2 Si at 1.62–1.67 Å", 0.44], [1.1, 2.9, 4.5, "2 Si at 1.67–1.68 Å", 0.44], [-1.6, -0.4, -0.2, "2 Si at 1.62–1.68 Å", 0.44], [-0.4, 0.4, 1.2, "2 Si at 1.64–1.66 Å", 0.39], [-2.3, 3.0, 3.1, "2 Si at 1.66 Å", 0.38]]}, "structures_in_r²SCAN": {"about": "Of the main states. Atoms are given in Å from the guest, with z along the line, and at the core y normal to {111}. The crystal's nearest neighbours are 2.36 Å apart. An interstitial's clean site is the six nearest atoms of the clean cell. A Löwdin charge depends on its basis, and suits only a comparison of the two places.", "clean_core": {"period_ang": 7.7, "in_7.70_ang_of_line": {"rings_of_3_4_5_or_7_atoms": {"5": 4, "7": 8}, "atoms_without_their_four_usual_neighbours": {}}, "shortest_and_longest_bonds_ang": {"Si–Si": [2.31, 2.46]}, "least_and_greatest_bond_angle_deg": [94, 134]}, "at_the_core": {"ang_from_the_core's_middle": 1.7, "side": "level with its middle", "clean_site's_Voronoi_volume_percent_over_the_crystal's": -0.5, "electron's_potential_energy_at_the_clean_site_over_the_far_atoms'_eV": 0.04, "nearest_atoms": "2 Si at 1.62–1.67 Å", "host_atoms_that_moved_over_0.3_bonds": 0, "Lowdin_charge_e": -0.09, "moment_added_to_the_cell_muB": 0.0, "charge_correction_eV": 0.06, "atoms": ["H 0.00 0.00 0.00", "Si 1.55 -0.16 0.43", "Si -1.41 -0.17 -0.88", "Si -2.41 0.83 0.98", "Si 2.40 0.86 -1.46", "Si 1.64 -2.48 0.58", "Si -1.59 -2.46 -1.23", "Si -0.95 0.86 -2.95", "Si -0.57 -3.18 0.73", "Si 2.21 0.85 2.45", "Si 1.25 0.01 -3.30", "Si -1.77 3.12 0.67", "Si -2.25 -0.16 3.17", "Si 1.88 3.19 -1.33", "Si 0.59 3.84 0.59", "Si -1.69 -2.40 2.67"]}, "in_the_perfect_crystal": {"nearest_atoms": "2 Si at 1.59 Å", "host_atoms_that_moved_over_0.3_bonds": 0, "Lowdin_charge_e": -0.11, "moment_added_to_the_cell_muB": 0.0, "charge_correction_eV": 0.07, "atoms": ["H 0.00 0.00 0.00", "Si 0.00 -1.59 0.00", "Si 0.00 1.59 0.00", "Si -1.15 2.03 1.98", "Si 1.15 -2.03 1.98", "Si -2.29 -2.03 0.00", "Si 2.29 2.03 0.00", "Si -1.15 2.02 -1.99", "Si 1.15 -2.02 -1.99", "Si 0.01 1.18 3.85", "Si -0.01 -1.18 3.85", "Si -3.35 1.18 1.92", "Si -3.34 -1.18 1.94", "Si 3.35 -1.18 1.92", "Si 3.34 1.18 1.94", "Si -3.35 1.18 -1.92", "Si -3.34 -1.18 -1.94", "Si 3.35 -1.18 -1.92", "Si 3.34 1.18 -1.94", "Si -0.01 -1.18 -3.86", "Si 0.01 1.18 -3.86"]}}, "run_times": ["r²SCAN relaxation of the host alone in the dipole's cell, with a search for lower electronic states, in our DFT code (576 atoms): 339 s on 32 vCPUs (AMD EPYC).", "a search of a defect's sites and shapes, with the learned potential PET-MAD, 2 runs (576 atoms): 396 to 491 s each on 16 vCPUs (AMD EPYC).", "r²SCAN relaxation of the defect in the dipole's cell, with a search for lower electronic states, in our DFT code, 17 runs (577 atoms): 352 to 2,313 s each on 32 vCPUs (AMD EPYC).", "relaxations with a learned potential, and not DFT, 10 runs (577 atoms): 9 to 27 s each on one shared H100.", "r²SCAN relaxation of the defect in the dipole's cell, with a search for lower electronic states, in our DFT code, 3 runs (577 atoms): 32 to 70 s each on one H100.", "r²SCAN relaxation of the host after the guest has left, in the dipole's cell, with a search for lower electronic states, in our DFT code (576 atoms): 534 s on 32 vCPUs (AMD EPYC).", "HSE06 single point of the defect in the dipole's cell, with a search for lower electronic states, in our DFT code, 3 runs (577 atoms): 42 to 50 s each on one H200.", "HSE06 single point of the host alone in the dipole's cell, with a search for lower electronic states, in our DFT code (576 atoms): 44 s on one H200.", "HSE06 single point of the defect in the dipole's cell, with a search for lower electronic states, in our DFT code (577 atoms): 48 s on one H100.", "r²SCAN relaxation of carriers that the clean core traps, in the dipole's cell, with a search for lower electronic states, in our DFT code, 2 runs (576 atoms): 328 to 339 s each on 32 vCPUs (AMD EPYC).", "dielectric-dependent r²SCAN hybrid single point of the defect in the dipole's cell, with a search for lower electronic states, in our DFT code (577 atoms): 56 s on one H200.", "dielectric-dependent r²SCAN hybrid single point of the host alone in the dipole's cell, with a search for lower electronic states, in our DFT code (576 atoms): 54 s on one H200.", "r²SCAN relaxation of the host alone in the perfect supercell, with a search for lower electronic states, in our DFT code (576 atoms): 321 s on 32 vCPUs (AMD EPYC).", "r²SCAN relaxation of the defect in the perfect supercell, with a search for lower electronic states, in our DFT code, 9 runs (577 atoms): 432 to 1,337 s each on 32 vCPUs (AMD EPYC, Intel Xeon).", "r²SCAN relaxation of the defect in the perfect supercell, with a search for lower electronic states, in our DFT code (577 atoms): 61 s on one H100.", "HSE06 single point of the defect in the perfect supercell, with a search for lower electronic states, in our DFT code (577 atoms): 58 s on one H200.", "HSE06 single point of the host alone in the perfect supercell, with a search for lower electronic states, in our DFT code (576 atoms): 47 s on one H100.", "HSE06 single point of the defect in the perfect supercell, with a search for lower electronic states, in our DFT code, 2 runs (577 atoms): 48 to 57 s each on one H100.", "dielectric-dependent r²SCAN hybrid single point of the defect in the perfect supercell, with a search for lower electronic states, in our DFT code (577 atoms): 59 s on one H200.", "dielectric-dependent r²SCAN hybrid single point of the host alone in the perfect supercell, with a search for lower electronic states, in our DFT code (576 atoms): 56 s on one H200."]}